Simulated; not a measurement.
{"formula": "Nd2Cu(SO4)2(TeO3)2", "space_group": "P-1", "property": "orbital make-up of the electronic states", "method": {"name": "r²SCAN+U (U = 3 eV on Cu), with Löwdin's projections of the states", "program": "our DFT code", "known_error": "In our tests on eleven compounds of Cr to Ni, VASP's U, which acts on other orbitals than our DFT code's, gave the d states 1 to 9 points more of the valence edge, in one made the lowest empty state another band's, and moved the d states' centre up by up to 0.4 eV and the anion's p down by up to 0.6 in the five where those were compared, while another choice of orbitals often changes a share by 10 to 60% of itself."}, "notes": ["Our DFT code projects the states on free atoms' orbitals, made orthogonal by Löwdin's method, and our own script averages over energy, so counts and shares are approximate.", "A shell's centre is the mean energy of the middle 80% of its filled states, over all its element's atoms, and its marks are the means around their 10% and 90% points. Its count includes its share of the bonds, so a formally empty shell has one too.", "What a shell has below the lowest energy that is counted, as in the 2s bands of N, O and F, is left out, so its count can be short.", "Energies are from the valence-band top, and states are counted down to −12 eV, or −17 for Te 5s. A shell may have gaps between its marks, so its centre is a mean and needn't be a level. Weight in a distant band can pull a mark far out, and the centre too.", "The U lowers the filled states of the shell that it acts on and raises the empty ones, so these figures depend on its size.", "The shares of the highest filled and the lowest empty state are means over any states that are degenerate with them. Those within 0.3 eV can differ, since a flatter band nearby can outweigh that state.", "The rest of the states lies in shells that aren't named, such as most elements' outer s, or in no orbital, as between the atoms. Most metals' empty p shells aren't projected on, so their neighbours' counts and shares take in part of that weight.", "The d shell of Nd is wide enough to take in part of the neighbours' states, so its weight in the filled states can be too high.", "These states are calculated without spin–orbit coupling, which would split Te 5p.", "The remaining notes are on the crystal's structure and ground state.", "Nd is calculated as trivalent, with its 4f electrons held in the core, so their moment and levels are left out. Its PAW file is pslibrary's, regenerated with an added f projector that was set by agreement with VASP.", "VASP's runs for spin–orbit coupling didn't start from the ground state's filling of the orbitals, and with a U they may have ended in others.", "In our tests on ten oxides and oxychlorides of divalent Cu, the gap in r²SCAN with a U missed measured ones by 0.4 eV on average, and was from 1.0 too narrow to 0.4 too wide.", "The ground state's values with spin–orbit coupling are our DFT code's without it, plus the changes that VASP finds in r²SCAN+U, since our DFT code can't add it with our PAW files that hold 4f electrons in the core.", "r²SCAN+U can choose the wrong magnetic order, or give one to a crystal that really has none."], "caution": "The crystal's structure or ground state is in some doubt; see the notes after the results.", "values": {"filled_shells": {"Nd 5d": {"electrons_per_atom": 1.1, "centre_eV": -3.45, "lower_mark_eV": -7.2, "upper_mark_eV": -1.1}, "Cu 3d": {"electrons_per_atom": 9.2, "centre_eV": -2.89, "lower_mark_eV": -5.1, "upper_mark_eV": -0.8}, "Te 5s": {"electrons_per_atom": 1.4, "centre_eV": -7.85, "lower_mark_eV": -9.6, "upper_mark_eV": -0.9}, "Te 5p": {"electrons_per_atom": 1.9, "centre_eV": -3.9, "lower_mark_eV": -5.6, "upper_mark_eV": -0.9}, "S 3p": {"electrons_per_atom": 1.2, "centre_eV": -6.43, "lower_mark_eV": -6.9, "upper_mark_eV": -4.3}, "O 2p": {"electrons_per_atom": 4.9, "centre_eV": -2.79, "lower_mark_eV": -6.5, "upper_mark_eV": -0.7}}, "shares_within_0.3_eV_of_the_valence_band_top_percent": {"O 2p": 71, "Cu 3d": 23, "Te 5p": 1, "Nd 5d": 1, "Te 5s": 1, "the rest": 3}, "shares_within_0.3_eV_of_the_conduction_band_bottom_percent": {"Cu 3d": 67, "O 2p": 25, "Te 5p": 2, "Nd 5d": 1, "the rest": 5}, "shares_of_the_highest_filled_state_percent": {"O 2p": 77, "Cu 3d": 19, "the rest": 3}, "shares_of_the_lowest_empty_state_percent": {"Cu 3d": 67, "O 2p": 24, "Te 5p": 2, "Nd 5d": 1, "the rest": 5}}, "structure": {"cell": {"a": 5.239, "b": 8.024, "c": 8.321, "alpha": 62.16, "beta": 74.17, "gamma": 85.62}, "sites": [["Nd", "2i", 0.0698, 0.2491, 0.5192], ["Cu", "1a", 0, 0, 0], ["Te", "2i", 0.4905, 0.7335, 0.1474], ["S", "2i", 0.2516, 0.7452, 0.7563], ["O", "2i", 0.1326, 0.7489, 0.9349], ["O", "2i", 0.1455, 0.5843, 0.7483], ["O", "2i", 0.1804, 0.9166, 0.597], ["O", "2i", 0.2543, 0.9278, 0.1506], ["O", "2i", 0.2644, 0.5643, 0.3819], ["O", "2i", 0.2719, 0.1848, 0.7657], ["O", "2i", 0.4573, 0.2602, 0.277]], "relaxed_in": "r²SCAN+U (U = 3 eV on Cu)", "starting_structure": "a measured one from the Crystallography Open Database"}, "ground_state": {"method": "r²SCAN+U", "program": "our DFT code", "energy_above_hull_meV_per_atom": 0, "magnetic_order_without_4f_moments": "antiferromagnetic"}, "notes_on_the_results": {"notes": ["The remaining notes are on the crystal's structure and ground state.", "The electrons with a U may settle in several states, and this is the lowest that a search found in this cell."]}, "run_times": {"this_property": ["Our DFT code, r²SCAN+U single point with density of states (42 atoms, 48 k-points, 384-point k-mesh for the density of states, spin-polarised): 8.2 min on 16 vCPUs (AMD EPYC)."]}}